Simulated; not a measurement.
{"reaction": "[VOCl(OH)(H₂O)₂] + H₂O + H⁺ + e⁻ ⇌ [VCl(OH)₂(H₂O)₃]", "what": "Reduction of V(IV) with 1 × chloride, at a net charge of 0, to V(III), with a proton for each electron", "ligand": {"name": "chloride", "as_a_neutral_molecule": "HCl", "SMILES_without_its_movable_protons,_and_with_its_donors_numbered": "[Cl-:1]"}, "about": "An equilibrium in water at 25 °C and infinite dilution, of the sort that decides what wet etches, cleans and polishes dissolve and keep in solution. A complex here has one central atom, and is given in its lowest form found, with whatever number of bound waters that has. Ions and ligands are crossed to fill series, so many of these species would really precipitate, polymerise or react further, or form too slowly to be seen, and none of that is considered.", "series": ["Reduction of M(IV) with 1 × chloride, at a net charge of 0, to M(III), with a proton for each electron", "Reduction of V(IV) with 1 × L, at a net charge of 0, to V(III), with a proton for each electron", "Reduction of V(IV) with n × chloride, at a net charge of +1 − n, to V(III), with a proton for each electron", "Reduction of V(IV) with 1 × chloride, at a net charge of q, to V(III), with a proton for each electron"], "method": {"solvent": "There are two models of the water, both inside a continuum. The fuller one gives each solute 12 explicit outer waters, beyond any that are bound to its centre. The other has no outer waters. The continuum has no hydrogen bonds, and hydrates small or highly charged ions too weakly, so without outer waters a reaction that neutralises charge is often too favourable by many powers of ten.", "structures": "The learned potential OrbMol-v2, with a cheap continuum and corrections from DFT, searched the number of bound waters, the donors, the protons' places, the shape and the conformation. The lowest forms were then relaxed in B3LYP-D4 by PySCF, in C-PCM water with SMD's radii, with def2-SVP on H to F, def2-TZVP on heavier atoms (less the main groups' f functions), and diffuse functions on N, chalcogens and halogens. They were ranked by their free energy in ωB97M-V, the main method, less 8 kJ/mol for each bound water, which is our estimate of its gain from outer waters. The lowest was given outer waters, as were any close second and any likely form with one or two more bound waters, which may last only among outer ones. The lowest of those was then taken, by that method and the potential's vibrations, or by DFT's own where those were in doubt. It's used in every method. The model with no outer waters uses the form from which that cluster was begun, which needn't be its own lowest. Except under its clusters, a species is described below as it is with no outer waters.", "outer_waters": "The learned potential searched about 250 arrangements of the outer waters on that form, and B3LYP-D4 relaxed the whole of the likeliest cluster in which the solute keeps its protons and ligands. Its vibrations are from one-sided differences of DFT's forces, less the potential's estimate of their anharmonic error. A solute X has the chemical potential of X(H₂O)₁₂, less that of (H₂O)₁₂ at a twelfth of the liquid's concentration. One minimum so stands for the liquid's many arrangements. Bound waters may come off as it relaxes, which leaves more than 12 outer ones, and those further ones are subtracted at water's own chemical potential. The solute's conformation isn't searched again among the waters, so it may keep an inner hydrogen bond that they would really open. A free ligand, or an ion with only water's ligands, usually has the mean of two or three independent searches. Any CCSD(T) value with outer waters is ωB97M-V's, plus what CCSD(T) changes in the reaction without them, in which each proton is for this counted as H₃O⁺ less H₂O. There is none if a species has another form among the waters.", "free_energies": "All methods share the terms for nuclear motion: a rigid rotor with B3LYP-D4's unscaled harmonic vibrations, from differences of its forces, with Grimme's free-rotor entropy for modes under about 100 cm⁻¹. Small imaginary wavenumbers, which waters' nearly free turns often give, count as real. The terms include the spin's multiplicity and the symmetry number, which for a complex and its clusters is that of its donors on the nearest ideal polyhedron, halved if it's chiral and its ligand isn't. A linear complex has the whole molecule's, if that is larger. Other forms, conformers and orbital degeneracy aren't counted. Solutes are at 1 mol/L, and water is the pure liquid.", "energies": "Final energies are single points by PySCF, in the def2-TZVPD basis with density fitting, in SMD's continuum of water at 25 °C, with SMD18's radii for Br and I and at least 2 Å for each metal. Elements past Kr have def2's scalar-relativistic core potentials, and there is no other relativity, no spin–orbit coupling and no counterpoise correction. The second continuum is C-PCM, with 1.2 times the van der Waals radii (1.32 Å for H, and at least 2.4 Å for metals) and no surface tensions. The values in a vacuum are on the same structures. There most ions with two or more negative charges don't bind their last electrons, which only the basis holds in. Open shells are unrestricted. Several fillings of the centre's open shell were tried where its levels lie close.", "water": "With outer waters, a water molecule's chemical potential is the step from (H₂O)₁₂ to (H₂O)₁₃, by the means of about 16 searches of each. Without them, it's that of one molecule in the continuum, at 55.34 mol/L.", "electrons": "The electron is at the standard hydrogen electrode, with H₂ gas at 1 bar calculated in the same method.", "properties": "Charges, spins and Wiberg's bond orders are of ωB97M-V's orbitals in SMD, in intrinsic atomic orbitals that are built on the free atoms' Hartree–Fock orbitals. The frontier levels are that calculation's too, where the lowest empty one is often a diffuse state, and the dipole is about the centre of mass.", "tests": "Of 464 species that were searched again with twice the starts, 13 came out over 14 kJ/mol lower with outer waters, which is 2.5 powers of ten in a constant, and 13 as much higher. The largest fall was 25 kJ/mol. Of 925 searches of outer waters on ions that had several, 1 ended over 25 kJ/mol above their middle one, or the lower of two. Such a stray is left out, but wouldn't be noticed in a complex with a ligand, which nearly always has only one. In 189 reactions with no outer waters, ωB97M-V/def2-QZVPPD was 2.9 kJ/mol from the main method on average (4.2% of their free energies' mean size). In 189 reactions with no outer waters, ωB97M-V by Psi4 was 0.9 kJ/mol from the main method on average (1.3% of their free energies' mean size).", "runs": "The runs below include those on rival forms, whose warnings needn't apply to the forms that are used."}, "results": [{"model": "with 12 outer waters", "equation": "[VOCl(OH)(H₂O)₂] + H₂O + H⁺ + e⁻ ⇌ [VCl(OH)₂(H₂O)₃]", "known_error": "Against 76 potentials that were measured, or follow from measured constants, ωB97M-V's values with 12 outer waters were 0.20 V off on average (34% of their mean size), with a mean error of +0.12. The other methods' average misses were: PBE0-D3(BJ) 0.19, r²SCAN-D4 0.31, CCSD(T) 0.08 (on 12). Between like-charged cases that differ only in the ion or the ligand, the 104 changes were off by 35% of their measured mean size, and 96% of the 83 of 0.2 V or more had the right sign. Within one oxidation state, the 46 changes were off by 14% of their measured mean size, and 100% of the 35 of 0.2 V or more had the right sign. The check of ωB97M-V, whose marks were 0.3 V, 50% and 85%, was passed. For the 4 with this case's charges, the mean error was +0.08. For the 3 with this ion, the mean error was +0.43. For the 6 with this ligand, the mean error was +0.02, with a standard deviation of 0.19.", "scatter": "Independent searches of one solute's outer waters scatter by about 6 kJ/mol, which here is a standard deviation of about 0.08 in the value.", "standard potential against the hydrogen electrode, in V": {"ωB97M-V": 0.58, "PBE0-D3(BJ)": 0.34, "r²SCAN-D4": 0.0}, "agreement": "The 3 methods agree in sign, and span 0.58, or 100% of ωB97M-V's value. They share the structures and the model of the water, whose errors aren't in that spread."}, {"model": "with no outer waters", "equation": "[VOCl(OH)(H₂O)₂] + H₂O + H⁺ + e⁻ ⇌ [VCl(OH)₂(H₂O)₃]", "known_error": "Against 76 potentials that were measured, or follow from measured constants, ωB97M-V's values with no outer waters were 0.47 V off on average (83% of their mean size), with a mean error of +0.43. The other methods' average misses were: PBE0-D3(BJ) 0.36, r²SCAN-D4 0.27, LC-ωPBE-D3(BJ) 0.44, CCSD(T) 0.29 (on 12). Between like-charged cases that differ only in the ion or the ligand, the 104 changes were off by 29% of their measured mean size, and 99% of the 83 of 0.2 V or more had the right sign. Within one oxidation state, the 46 changes were off by 18% of their measured mean size, and 100% of the 35 of 0.2 V or more had the right sign. The check of ωB97M-V, whose marks were 0.3 V, 50% and 85%, was missed. For the 4 with this case's charges, the mean error was +0.25. For the 3 with this ion, the mean error was +0.51. For the 6 with this ligand, the mean error was +0.51, with a standard deviation of 0.38.", "standard potential against the hydrogen electrode, in V": {"ωB97M-V": 0.5, "PBE0-D3(BJ)": 0.34, "r²SCAN-D4": -0.05, "LC-ωPBE-D3(BJ)": 0.44}, "agreement": "The 4 methods differ in sign, and span 0.55, or 110% of ωB97M-V's value. They share the structures and the model of the water, whose errors aren't in that spread.", "in_another_continuum": {"ωB97M-V in C-PCM": 0.53}}], "change_per_unit_of_pH_V": -0.059, "free_energy's_parts_kJ_per_mol, with H₂ as the reductant": {"ωB97M-V energy in a vacuum": -76.4, "ωB97M-V SMD solvation": -19.9, "B3LYP-D4 nuclear motion, with spin and symmetry": 48.2, "total with no outer waters": -48.2, "ωB97M-V change to the model with outer waters": -8.1, "total with 12 outer waters": -56.3}, "species": [{"species": "[VOCl(OH)(H₂O)₂]", "spin": "doublet", "spins_tried": ["doublet"], "ωB97M-V_⟨S²⟩": 0.763, "coordination_number": 5, "shape": "distorted trigonal bipyramidal", "opposite_each_other": ["H₂O and H₂O"], "bonds_to_the_centre": [{"donor": "Cl", "B3LYP-D4_lengths_Å": [2.334], "ωB97M-V_bond_orders": [0.55]}, {"donor": "O", "B3LYP-D4_lengths_Å": [1.595], "ωB97M-V_bond_orders": [1.98]}, {"donor": "OH", "B3LYP-D4_lengths_Å": [1.863], "ωB97M-V_bond_orders": [0.7]}, {"donor": "H₂O", "B3LYP-D4_lengths_Å": [2.075, 2.085], "ωB97M-V_bond_orders": [0.32, 0.31]}], "ωB97M-V_charges_e": {"V": 1.35, "Cl": -0.62, "O": -0.59, "H₂O, on average": 0.19, "OH": -0.52}, "ωB97M-V_spin_on_the_centre": 1.11, "most_positive_proton": {"on": "O", "ωB97M-V_charge_e": 0.445, "B3LYP-D4_bond_length_Å": 0.973}, "ωB97M-V_levels_eV": {"highest filled": -9.644, "lowest empty": 0.502}, "ωB97M-V_dipole_D": 4.68, "ωB97M-V_SMD_solvation_energy_kJ_per_mol": -124.7, "B3LYP-D4_zero_point_energy_kJ_per_mol": 177.6, "symmetry_number": 1, "searched": {"relaxations by the learned potential": 132, "constitutions ranked by DFT": 7, "forms that DFT began to relax": 7}, "other_forms": [{"form": "[VOCl(OH)(H₂O)₃]", "spin": "doublet", "shape": "octahedral", "donors": {"Cl": 1, "H₂O": 3, "O": 1, "OH": 1}, "free_energy_above_it_with_no_outer_waters_kJ_per_mol": {"ωB97M-V": 11.7, "PBE0-D3(BJ)": 17.4, "r²SCAN-D4": 13.0, "LC-ωPBE-D3(BJ)": 15.5}}], "B3LYP-D4_harmonic_wavenumbers_cm⁻¹": "82 146 160 178 200 202 226 239 268 293 322 355 382 417 464 597 641 682 805 1016 1568 1601 3725 3731 3787 3800 3807", "B3LYP-D4_atoms_Å": "V 0.000 0.000 0.000; Cl -1.813 -0.374 -1.421; O 1.100 0.955 -0.649; O 0.732 -1.850 -0.623; O 0.426 -0.649 1.693; O -1.215 1.393 0.944; H 0.255 -0.073 2.454; H 0.208 -2.371 -1.254; H -0.805 1.942 1.634; H 1.001 -2.456 0.090; H -1.728 1.995 0.379", "forms_compared_with_outer_waters": {"about": "Each is from its own search, and as DFT left it. Their free energies are by ωB97M-V and the learned potential's vibrations, and are unsure by about 10 kJ/mol. ", "forms": [{"form": "[VOCl(OH)(H₂O)₂]", "spin": "doublet", "shape": "square pyramidal", "donors": {"Cl": 1, "O": 1, "H₂O": 2, "OH": 1}, "free_energy_kJ_per_mol": 0}, {"form": "[VOCl(OH)(H₂O)₃]", "spin": "doublet", "shape": "octahedral", "donors": {"Cl": 1, "H₂O": 3, "O": 1, "OH": 1}, "free_energy_kJ_per_mol": 14}]}, "its_clusters_with_outer_waters": [{"hydrogen_bonds_given_to_the_outer_waters": 5, "hydrogen_bonds_taken_from_them": 3, "ωB97M-V_charge_on_them_e": 0.18, "B3LYP-D4_bonds_to_the_centre_Å": {"Cl": [2.39], "O": [1.593], "OH": [1.92], "H₂O": [1.999, 2.01]}, "ωB97M-V_chemical_potential_less_that_with_no_outer_waters_kJ_per_mol": -25.4}], "the_first_cluster's_B3LYP-D4_atoms_Å": "V 0.000 0.000 0.000; Cl -1.520 -0.426 -1.794; O 1.377 0.462 -0.653; O 0.112 -1.991 0.149; O 0.175 -0.044 1.911; O -1.033 1.700 0.288; H -0.030 0.794 2.361; H -0.222 -2.662 -0.518; H -1.227 2.016 1.218; H 0.571 -2.486 0.888; H -1.750 2.031 -0.329; O -0.777 -3.902 -1.436; H -0.854 -3.608 -2.356; H -1.712 -4.036 -1.130; O 1.367 -3.372 2.035; H 0.738 -3.800 2.636; H 1.770 -2.634 2.560; O -3.356 0.638 3.666; H -4.061 0.602 2.981; H -2.852 -0.195 3.519; O -1.849 -1.540 2.823; H -1.545 -2.361 3.236; H -1.030 -1.057 2.519; O -3.443 -1.595 0.591; H -2.836 -1.627 1.374; H -2.913 -1.190 -0.124; O -3.332 -4.138 -0.496; H -3.442 -3.268 -0.042; H -3.421 -4.803 0.204; O -5.254 2.553 -0.046; H -5.244 1.755 0.540; H -5.313 3.309 0.557; O -1.395 2.289 2.820; H -1.539 3.206 3.097; H -2.167 1.762 3.167; O -2.180 5.069 -2.356; H -2.472 4.184 -2.036; H -2.825 5.308 -3.037; O -2.906 2.581 -1.354; H -2.951 1.862 -2.007; H -3.787 2.573 -0.885; O 2.318 -1.084 3.126; H 2.203 -0.956 4.080; H 1.534 -0.632 2.703; O -5.145 0.323 1.528; H -6.004 -0.078 1.730; H -4.597 -0.401 1.127"}, {"species": "[VCl(OH)₂(H₂O)₃]", "spin": "triplet", "spins_tried": ["triplet"], "ωB97M-V_⟨S²⟩": 2.009, "coordination_number": 6, "shape": "octahedral", "opposite_each_other": ["Cl and H₂O", "H₂O and OH", "H₂O and OH"], "bonds_to_the_centre": [{"donor": "Cl", "B3LYP-D4_lengths_Å": [2.42], "ωB97M-V_bond_orders": [0.46]}, {"donor": "OH", "B3LYP-D4_lengths_Å": [1.871, 1.874], "ωB97M-V_bond_orders": [0.76, 0.76]}, {"donor": "H₂O", "B3LYP-D4_lengths_Å": [2.155, 2.174, 2.207], "ωB97M-V_bond_orders": [0.24, 0.24, 0.22]}], "ωB97M-V_charges_e": {"V": 1.36, "Cl": -0.7, "OH, on average": -0.53, "H₂O, on average": 0.14}, "ωB97M-V_spin_on_the_centre": 2.0, "most_positive_proton": {"on": "O", "ωB97M-V_charge_e": 0.436, "B3LYP-D4_bond_length_Å": 0.971}, "ωB97M-V_levels_eV": {"highest filled": -8.832, "lowest empty": 0.541}, "ωB97M-V_dipole_D": 12.39, "ωB97M-V_SMD_solvation_energy_kJ_per_mol": -175.4, "B3LYP-D4_zero_point_energy_kJ_per_mol": 264.3, "symmetry_number": 1, "searched": {"relaxations by the learned potential": 132, "constitutions ranked by DFT": 4, "forms that DFT began to relax": 7}, "other_forms": [{"form": "[VCl(OH)₂(H₂O)₂]", "spin": "triplet", "shape": "trigonal bipyramidal", "donors": {"Cl": 1, "OH": 2, "H₂O": 2}, "free_energy_above_it_with_no_outer_waters_kJ_per_mol": {"ωB97M-V": 6.4, "PBE0-D3(BJ)": 0.1, "r²SCAN-D4": 3.8, "LC-ωPBE-D3(BJ)": 2.6}}], "B3LYP-D4_harmonic_wavenumbers_cm⁻¹": "22 70 92 106 112 118 143 168 182 196 213 219 260 273 317 329 336 383 414 422 460 555 582 588 602 608 698 717 1570 1576 1577 3742 3749 3756 3778 3780 3817 3824 3832", "B3LYP-D4_atoms_Å": "V 0.000 0.000 0.000; Cl -1.075 1.322 -1.719; O 0.381 -1.435 -1.138; O -0.726 1.303 1.627; O 0.800 -1.199 1.601; O 1.565 1.029 0.027; O -1.959 -0.802 0.497; H 1.580 1.735 -0.638; H -1.688 1.426 1.669; H 0.093 -1.302 -2.055; H 0.783 -2.159 1.456; H -2.607 -0.737 -0.224; H -1.972 -1.730 0.782; H 0.406 -1.059 2.478; H -0.347 2.197 1.610", "its_clusters_with_outer_waters": [{"hydrogen_bonds_given_to_the_outer_waters": 7, "hydrogen_bonds_taken_from_them": 6, "ωB97M-V_charge_on_them_e": 0.08, "B3LYP-D4_bonds_to_the_centre_Å": {"Cl": [2.485], "OH": [1.888, 1.919], "H₂O": [2.095, 2.114, 2.162]}, "ωB97M-V_chemical_potential_less_that_with_no_outer_waters_kJ_per_mol": -24.5}], "the_first_cluster's_B3LYP-D4_atoms_Å": "V 0.000 0.000 0.000; Cl -0.966 1.063 -2.028; O 0.679 -1.479 -0.956; O -1.012 1.426 1.153; O 0.802 -0.880 1.747; O 1.549 1.132 -0.040; O -1.796 -1.138 0.393; H 1.563 1.776 -0.764; H -2.002 1.473 1.165; H 0.354 -1.630 -1.864; H 1.011 -1.834 1.596; H -2.570 -0.932 -0.185; H -1.663 -2.127 0.388; H 0.298 -0.830 2.598; H -0.695 1.646 2.073; O 1.355 -3.360 0.727; H 1.167 -2.750 -0.046; H 2.337 -3.399 0.780; O -0.425 -1.612 -3.654; H -1.225 -2.160 -3.657; H -0.730 -0.732 -3.349; O -3.768 -0.031 -1.120; H -3.090 0.402 -1.682; H -4.406 -0.435 -1.727; O 2.372 2.205 2.347; H 3.004 1.519 2.656; H 2.069 1.861 1.468; O -0.041 2.004 3.584; H -0.127 1.097 3.946; H 0.889 2.068 3.243; O 3.822 -0.285 0.176; H 2.983 0.239 0.032; H 4.494 0.126 -0.388; O 4.156 0.085 2.894; H 4.103 -0.112 1.927; H 3.663 -0.634 3.318; O 4.103 -2.992 0.701; H 4.535 -3.017 1.568; H 4.010 -2.032 0.494; O -3.002 -0.805 2.869; H -3.604 -1.543 3.048; H -2.582 -1.009 1.999; O -3.741 1.443 1.284; H -3.729 0.728 1.952; H -3.933 0.978 0.443; O -1.387 -3.787 0.570; H -0.426 -3.854 0.755; H -1.823 -4.129 1.365; O -0.574 -0.676 4.083; H -1.515 -0.792 3.796; H -0.417 -1.319 4.790"}], "run_times": ["a search by a learned potential (OrbMol-v2, with a cheap continuum), with single points and forces by B3LYP-D4 in C-PCM water in PySCF, 2 runs (14 to 15 atoms): 166 to 287 s each on 8 vCPUs (Intel Xeon).", "relaxation of the likeliest forms by B3LYP-D4 in C-PCM water, in PySCF, 2 runs (14 to 15 atoms): 490 to 920 s each on 8 vCPUs (AMD EPYC, Intel Xeon).", "a search by a learned potential (OrbMol-v2, with a cheap continuum), with single points by B3LYP-D4 in C-PCM water in PySCF (3 atoms): 18 s on 8 vCPUs (AMD EPYC).", "relaxation of the likeliest forms by B3LYP-D4 in C-PCM water, in PySCF (3 atoms): 17 s on 4 vCPUs (AMD EPYC).", "vibrations by B3LYP-D4 in C-PCM water, in PySCF, 2 runs (2 to 3 atoms): 5 to 7 s each on 4 vCPUs (AMD EPYC).", "def2-TZVPD single points in PySCF, in four functionals in SMD water, and in ωB97M-V also in C-PCM and a vacuum, 10 runs (2 to 15 atoms): 5 to 471 s each on 4 vCPUs (AMD EPYC, Intel Xeon).", "vibrations by B3LYP-D4 in C-PCM water, in PySCF, 4 runs (11 to 15 atoms): 121 to 260 s each on 16 vCPUs (AMD EPYC, Intel Xeon).", "a search of outer waters by a learned potential (OrbMol-v2, with a cheap continuum), 3 runs (47 to 51 atoms): 595 to 1,070 s each on 32 vCPUs (AMD EPYC).", "relaxation with outer waters by B3LYP-D4 in C-PCM water, in PySCF, 3 runs (47 to 51 atoms): 1,048 to 1,620 s each on 16 vCPUs (AMD EPYC, Intel Xeon).", "def2-TZVPD single points in PySCF, in three functionals in SMD water, 3 runs (47 to 51 atoms): 978 to 1,291 s each on 16 vCPUs (AMD EPYC).", "vibrations with outer waters by B3LYP-D4 in C-PCM water, in PySCF, 5 runs (47 to 51 atoms): 1,524 to 2,132 s each on 32 vCPUs (AMD EPYC).", "relaxation by B3LYP-D4 in C-PCM water, in PySCF (2 atoms): 17 s on 4 vCPUs (AMD EPYC)."]}